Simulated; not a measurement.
{"formula": "Sr2AgFe2N3", "space_group": "C2/c", "property": "effective masses", "method": {"name": "r²SCAN without spin–orbit coupling or phonons, as the bare bands' conductivity masses, averaged over each edge's carriers at 300 K", "program": "The DFT code and BoltzTraP2 26.3.1", "known_error": "We have no test on magnets, whose masses depend strongly on the functional."}, "notes": ["A carrier's mass is the harmonic mean over directions.", "The distance to the next band is the least at one k-point, among the states within 0.1 eV of the edge.", "The masses are averaged over magnetic domains.", "The moments are held in their order, which a real crystal may have lost at 300 K. Another order, even of nearly the same energy, can halve or double a heavy mass.", "The remaining notes are on the crystal's structure and ground state.", "r²SCAN can choose the wrong magnetic order, or give one to a crystal that really has none.", "r²SCAN puts the magnetic metals Cr, Fe and Co too low in energy beside many of their compounds, so this crystal's energy above the hull may be too high."], "caution": "Some of these results are doubtful; see the notes after them.", "structure": {"cell": {"a": 6.74, "b": 11.357, "c": 6.721, "beta": 90.94}, "sites": [["Ag", "4e", 0, 0.1829, 0.25], ["Sr", "8f", 0.2515, 0.4326, 0.102], ["Fe", "8f", 0.1287, 0.297, 0.6069], ["N", "4e", 0, 0.5868, 0.25], ["N", "8f", 0.15, 0.136, 0.5338]], "relaxed_in": "r²SCAN", "starting_structure": "a calculated one from the Open Quantum Materials Database"}, "values": {"electron_mass_mₑ": 0.91, "electron_masses_by_direction_mₑ": {"at 9° from [101]": 0.43, "at 9° from [10−1]": 1.8, "along b": 2.5}, "electron_density_of_states_mass_mₑ": 1.9, "effective_density_of_conduction_states_at_300_K_per_cm3": 6.4e+19, "distance_to_the_next_conduction_band_of_its_spin_eV": 0.21, "hole_mass_mₑ": 1.7, "hole_masses_by_direction_mₑ": {"at 3° from [10−1]": 0.69, "along b": 4.3, "at 3° from [101]": 7.9}, "hole_density_of_states_mass_mₑ": 3.8, "effective_density_of_valence_states_at_300_K_per_cm3": 1.8e+20, "distance_to_the_next_valence_band_of_its_spin_eV": 0.01}, "ground_state": {"method": "r²SCAN", "program": "dft", "energy_above_hull_meV_per_atom": 18, "magnetic_order": "antiferromagnetic"}, "notes_on_the_results": {"notes": ["The gap of these bands, 0.55 eV, is well under HSE06's, 1.32, but HSE06 can overstate the gaps of such compounds, so either may be the nearer.", "The real crystal may be a metal, without these band edges.", "The magnetic cell is twice as large as the crystal's primitive cell. That folds the bands, so the next band can be the same one, brought from another wavevector.", "The remaining notes are on the crystal's structure and ground state.", "Without a U, the gap in r²SCAN of a compound with moments on an open d shell can be several times too narrow."]}, "run_times": {"this_property": ["r²SCAN single point with band energies, 6 runs (32 atoms, 72 k-points, spin-polarised): from 33 s (bands at 2 k-points) to 6.0 min (bands at 320 k-points) on 16 vCPUs (AMD EPYC), summing to 19 min.", "BoltzTraP2, band interpolation and Boltzmann transport (32 atoms, 8 bands, 566 irreducible k-points): 7 s on 4 vCPUs (AMD EPYC).", "Together these used 5.0 vCPU-hours."]}}